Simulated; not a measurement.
{"formula": "Ba2YTaO6", "space_group": "Fm-3m", "property": "relaxed structure and ground state", "method": {"name": "r²SCAN0", "program": "dft", "in_general": "The crystal is relaxed with density functional theory in a plane-wave PAW code, using r²SCAN0, a hybrid of r²SCAN with a quarter of exact exchange, with spin. DFT starts from a learned potential's guess (PET-MAD or PET-OMat) where that lies near the starting structure, and from the starting structure too where the guess goes far. A few collinear magnetic orders are tried wherever a moment survives, and the relaxation keeps the starting symmetry unless such an order lowers it. All this is at 0 K, for perfectly ordered crystals, without zero-point energy, spin–orbit coupling, a Hubbard U or long-range dispersion forces. Here r²SCAN relaxes each crystal first and searches its magnetic orders. r²SCAN0 then relaxes it again on a coarser k-mesh, and its energy is corrected to the usual mesh by the change that r²SCAN shows between the two. In HSE06, where we tested it, that leaves an error of about 2 meV per atom in an insulator, and up to 20 in a metal. Where both functionals give a crystal no moments and a gap of over 0.15 eV, and r²SCAN shows that the coarser mesh displaces its structure, that is corrected in the same way."}, "structure": {"cell": {"a": 8.419}, "sites": [["Ba", "8c", 0.25, 0.25, 0.25], ["Y", "4a", 0, 0, 0], ["Ta", "4b", 0.5, 0.5, 0.5], ["O", "24e", 0.2646, 0, 0]], "relaxed_in": "r²SCAN0", "starting_structure": "a calculated one from the Materials Project", "before_relaxation": {"space_group": "Fm-3m", "cell": {"a": 8.545}, "sites": [["Ba", "8c", 0.25, 0.25, 0.25], ["Y", "4a", 0, 0, 0], ["Ta", "4b", 0.5, 0.5, 0.5], ["O", "24e", 0.2644, 0, 0]]}}, "values": {"volume_Å3_per_atom": 14.92, "density_g_per_cm3": 7.13, "formation_energy_eV_per_atom": -3.516, "band_gap_eV": 6.15, "least_direct_gap_eV": 6.15, "magnetic_order": "none"}, "notes_on_the_results": {"notes": ["Relaxed Ba₂YTaO₆: space group Fm-3m, 10 atoms in the primitive cell, 14.92 Å³ per atom, 7.13 g/cm³", "Neighbours: Ba has 12 O at 2.98 Å [BaO₁₂ cuboctahedron]. Y has 6 O at 2.23 Å [YO₆ octahedron]. Ta has 6 O at 1.98 Å [TaO₆ octahedron]. O has 1 Ta at 1.98 Å, 1 Y at 2.23 Å and 4 Ba at 2.98 Å. The shortest Ba–Y distance is 3.65 Å and Ba–Ta 3.65 Å.", "Formation energy: −3.516 eV per atom, from bcc Ba (space group Im-3m), hcp Y (space group P6_3/mmc, antiferromagnetic in the lowest state that our search found in r²SCAN0, unlike the real metal), bcc Ta (space group Im-3m) and O₂ molecules.", "Magnetism: no moments.", "r²SCAN had relaxed the crystal to 15.13 Å³ per atom.", "Band gap (r²SCAN0): 6.15 eV, direct, at Γ. On this structure r²SCAN's gap is 4.05 eV, and direct."]}, "run_times": {"this_calculation": ["The learned potential PET-MAD, first guess at the structure, which DFT may not use (10 atoms): 11 s on 4 vCPUs (Intel Xeon).", "r²SCAN single point, 4 runs (10 atoms): from 3 s (3×3×3 k-mesh) to 11 s (7×7×7 k-mesh) on 4 vCPUs, summing to 25 s.", "r²SCAN relaxation (10 atoms, 4×4×4 k-mesh, 4 steps): 11 s on 4 vCPUs (Intel Xeon).", "r²SCAN0 relaxation (10 atoms, 3×3×3 k-mesh, 5 steps): 13 s on 16 vCPUs (AMD EPYC).", "r²SCAN single point with band energies, 2 runs (10 atoms, 4×4×4 k-mesh): 4 s (bands at 2 k-points) and 5 s (bands at 32 k-points) on 4 vCPUs (AMD EPYC).", "r²SCAN0 single point (10 atoms, 4×4×4 k-mesh): 7 s on 16 vCPUs (AMD EPYC).", "Together these used 9.1 vCPU-minutes."]}}